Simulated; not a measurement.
{"formula": "K2VO2F3", "space_group": "Pnma", "property": "surface energy and band edges", "of": {"face": "(1 0 0)", "termination": "half a plane of F, with KF at 0.22 Å beneath it as cut"}, "method": {"name": "r²SCAN on a slab, with HSE06 for the band edges that are marked so", "program": "dft", "known_error": "In our tests on ten faces, ionisation energies were on average 0.4 eV off in HSE06 and 0.8 in r²SCAN, and up to 1.1 and 1.7 too low (MgO), and seven faces' affinities 0.3 and 0.4 eV off on average, and up to 0.9 and 1.2; the surface energy is untested."}, "notes": ["The band edges are the crystal's own, and leave out the face's states in the gap.", "The cut leaves half of one plane on each side, and a face that ends in a whole plane can have very different values.", "The cut breaks 12.5 K–F (2.61 to 2.87 Å), 12.5 K–O (2.89 to 2.96 Å) and 3.1 V–F (2.20 Å) bonds per nm², for the two new faces together.", "The slab is bare and stoichiometric. A learned potential (PET-OMat) chose its cut and starting positions, from which r²SCAN relaxed it, with its middle held. A reconstruction may have been missed.", "The remaining notes are on the crystal's structure and ground state.", "In a chromate or an alkali metal's vanadate, the gap in r²SCAN can be too wide, as four were by 15 to 23% in our tests."], "values": {"surface_energy_J_per_m2": 0.34, "ionisation_energy_eV": 6.34, "electron_affinity_eV": 2.93, "ionisation_energy_hse06_eV": 7.18, "electron_affinity_hse06_eV": 2.38, "gap_at_face_eV": 3.03, "filled_surface_states_above_valence_top_eV": 0.25, "empty_surface_states_below_conduction_bottom_eV": 0.13, "tensile_surface_stress_averaged_over_directions_N_per_m": 0.0, "outer_atoms_move_out_from_slab_middle_A": {"F": -0.06}}, "structure": {"cell": {"a": 7.301, "b": 5.643, "c": 11.335}, "sites": [["K", "4c", 0.0273, 0.25, 0.2147], ["K", "4c", 0.3128, 0.25, 0.9113], ["V", "4c", 0.2973, 0.25, 0.5713], ["O", "8d", 0.1758, 0.0226, 0.6137], ["F", "4a", 0, 0, 0], ["F", "4c", 0.2273, 0.25, 0.4105], ["F", "4c", 0.4677, 0.25, 0.6934]], "relaxed_in": "r²SCAN", "starting_structure": "a calculated one from the Materials Project", "slab": {"atoms": 96, "thickness_A": 21.9, "surface_cell": {"a": 5.64, "b": 11.33, "gamma": 90.0}}}, "ground_state": {"method": "r²SCAN", "program": "dft", "energy_above_hull_meV_per_atom": 0, "magnetic_order": "none"}, "notes_on_the_results": {"notes": ["Another cut of this face gives 0.31 J/m²."]}, "run_times": {"this_property": ["The learned potential PET-OMat, first guess at the structure, which DFT may not use (32 atoms): 15 s on 4 vCPUs (AMD EPYC).", "The learned potential PET-OMat, screening and relaxations of candidate slabs, 3 runs (at most 128 atoms): from 7.0 min (1 face) to 23 min (13 faces) on 16 vCPUs (AMD EPYC), summing to 39 min.", "r²SCAN relaxation in a fixed cell, 8 runs (cell with vacuum): from 17 s (32 atoms, 9 k-points, 5 steps) to 1.9 min (96 atoms, 6 k-points, 6 steps) on 16 vCPUs (Intel Xeon), summing to 8.3 min.", "r²SCAN single point, 5 runs (32 atoms): from 28 s (36 k-points) to 51 s (12 k-points, cell with vacuum) on 4 vCPUs (Intel Xeon), summing to 3.0 min.", "r²SCAN single point, 10 runs (cell with vacuum): from 9 s (64 atoms, 3 k-points) to 86 s (96 atoms, 8 k-points) on 16 vCPUs, summing to 7.8 min.", "r²SCAN single point with band energies, 4 runs (cell with vacuum): from 41 s (64 atoms, 12 k-points, bands at 22 k-points) to 2.6 min (96 atoms, 8 k-points, bands at 18 k-points) on 16 vCPUs, summing to 7.1 min.", "r²SCAN single point with band energies (32 atoms, 18 k-points, bands at 1 k-point): 20 s on 4 vCPUs (Intel Xeon).", "HSE06 single point with band energies (32 atoms, 18 k-points, bands at 2 k-points): 56 s on 16 vCPUs (Intel Xeon).", "HSE06 single point, 4 runs (cell with vacuum): from 79 s (64 atoms, 3 k-points) to 6.8 min (64 atoms, 6 k-points) on 16 vCPUs (Intel Xeon), summing to 16 min.", "Together these used 21 vCPU-hours.", "These runs were for 4 cuts of its faces together."]}}